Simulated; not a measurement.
{"formula": "YAg6Ge2", "space_group": "P4/mmm", "property": "plasma frequency and Fermi velocity", "method": {"name": "r²SCAN", "program": "The DFT code and BoltzTraP2 26.3.1", "known_error": "In our tests on 28 metals, its plasma frequencies missed the measured ones by 13% in the median and were mostly too high, most of all in the magnets Fe and FeSn, at 1.7 and 2.6 times the measured."}, "notes": ["BoltzTraP2 interpolated the bands from 312 irreducible k-points. The sums over the Fermi surface are at 300 K, without spin–orbit coupling. The plasma frequency is Drude's, unscreened. All electrons are taken to have one mean free path λ, which isn't calculated. Correlations that make electrons heavier are left out."], "structure": {"cell": {"a": 4.144, "c": 9.779}, "sites": [["Y", "1a", 0, 0, 0], ["Ag", "1b", 0, 0, 0.5], ["Ag", "1d", 0.5, 0.5, 0.5], ["Ag", "4i", 0, 0.5, 0.2906], ["Ge", "2h", 0.5, 0.5, 0.1225]], "relaxed_in": "r²SCAN", "starting_structure": "a calculated one from the Alexandria database"}, "values": {"plasma_frequency_eV": 5.08, "rms_fermi_velocity_1e5_m_per_s": 7.54, "resistivity_times_mean_free_path_1e-16_ohm_m2": 15.3, "lowest_plasma_frequency_eV": 4.75, "highest_plasma_frequency_eV": 5.68, "resistivity_times_mean_free_path_along_best_axis_1e-16_ohm_m2": 12.6, "resistivity_times_mean_free_path_along_worst_axis_1e-16_ohm_m2": 17.1}, "ground_state": {"method": "r²SCAN", "program": "dft", "energy_above_hull_meV_per_atom": 50, "magnetic_order": "none"}, "notes_on_the_results": {"notes": ["The plasma frequency is 4.75 eV in the ab plane and 5.68 along c, with a root mean square of 5.08. On their own k-mesh, these sums have 0.32 states per eV and atom at the Fermi level.", "The resistivity times λ is 17.1 × 10⁻¹⁶ Ω m² in the ab plane and 12.6 along c, with a harmonic mean of 15.3."]}, "run_times": {"this_property": ["r²SCAN single point with band energies, 2 runs (9 atoms, 256 k-points): 16 s (bands at 56 k-points) and 22 s (bands at 126 k-points) on 4 vCPUs (AMD EPYC).", "r²SCAN single point with band energies, 3 runs (9 atoms, 256 k-points): from 10 s (bands at 312 k-points) to 15 s (bands at 320 k-points) on 16 vCPUs (AMD EPYC), summing to 39 s.", "BoltzTraP2, band interpolation and Boltzmann transport, 3 runs (9 atoms): from 11 s (5 bands, 56 irreducible k-points) to 13 s (7 bands, 312 irreducible k-points) on 4 vCPUs (Intel Xeon), summing to 35 s.", "Together these used 15 vCPU-minutes."]}}